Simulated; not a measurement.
{"formula": "Pt6AlSn", "space_group": "P4/mmm", "property": "plasma frequency and Fermi velocity", "method": {"name": "r²SCAN", "program": "The DFT code and BoltzTraP2 26.3.1", "known_error": "In our tests on 28 metals, its plasma frequencies missed the measured ones by 13% in the median and were mostly too high, most of all in the magnets Fe and FeSn, at 1.7 and 2.6 times the measured."}, "notes": ["BoltzTraP2 interpolated the bands from 165 irreducible k-points. The sums over the Fermi surface are at 300 K, without spin–orbit coupling. The plasma frequency is Drude's, unscreened. All electrons are taken to have one mean free path λ, which isn't calculated. Correlations that make electrons heavier are left out."], "structure": {"cell": {"a": 3.955, "c": 7.932}, "sites": [["Pt", "1a", 0, 0, 0], ["Pt", "1b", 0, 0, 0.5], ["Pt", "4i", 0, 0.5, 0.2383], ["Al", "1c", 0.5, 0.5, 0], ["Sn", "1d", 0.5, 0.5, 0.5]], "relaxed_in": "r²SCAN", "starting_structure": "a calculated one from the Alexandria database"}, "values": {"plasma_frequency_eV": 2.78, "rms_fermi_velocity_1e5_m_per_s": 3.06, "resistivity_times_mean_free_path_1e-16_ohm_m2": 20.9, "lowest_plasma_frequency_eV": 2.69, "highest_plasma_frequency_eV": 2.82, "resistivity_times_mean_free_path_along_best_axis_1e-16_ohm_m2": 20.3, "resistivity_times_mean_free_path_along_worst_axis_1e-16_ohm_m2": 22.3}, "ground_state": {"method": "r²SCAN", "program": "dft", "energy_above_hull_meV_per_atom": 1, "magnetic_order": "none"}, "notes_on_the_results": {"notes": ["The plasma frequency is 2.82 eV in the ab plane and 2.69 along c, with a root mean square of 2.78. On their own k-mesh, these sums have 0.49 states per eV and atom at the Fermi level.", "The resistivity times λ is 20.3 × 10⁻¹⁶ Ω m² in the ab plane and 22.3 along c, with a harmonic mean of 20.9."]}, "run_times": {"this_property": ["r²SCAN single point with band energies, 2 runs (8 atoms, 384 k-points): 15 s (bands at 72 k-points) and 18 s (bands at 165 k-points) on 4 vCPUs (AMD EPYC).", "r²SCAN single point with band energies (8 atoms, 384 k-points, bands at 320 k-points): 9 s on 16 vCPUs (AMD EPYC).", "BoltzTraP2, band interpolation and Boltzmann transport, 2 runs (8 atoms, 8 bands): 4 s (72 irreducible k-points) and 5 s (165 irreducible k-points) on 4 vCPUs (AMD EPYC).", "Together these used 5.2 vCPU-minutes."]}}